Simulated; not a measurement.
{"material": "amorphous SiO₂/largely crystalline HfO₂ with an oxide layer of 50% Gd and 50% Nb", "family": "dipole layers between amorphous silica and largely crystalline hafnia", "design": {"dopant": "Nb", "codopant": "Gd", "share": 50}, "added_cations_1e14_per_cm2": {"Gd": 3.63, "Nb": 3.63}, "method": "Learned potentials made this structure. NEP89 quenched the two films, and PET-MAD relaxed them, and then, with every mass set to 25 u, melted the middle of the stack at 5000 K, held it at 3200 K for 4.5 ps, cooled it to 1400 K in 9 ps and then to 100 K, and relaxed it. r²SCAN in VASP at 420 eV (PAW, Γ point, dipole correction) then relaxed it for up to 12 steps, towards 0.12 eV/Å. Atoms tagged 0 stayed where the potentials put them, and those tagged 2 moved as one body. A threshold shift is the vacuum step of a blank, which is the same stack with a layer of HfO₂, less this stack's. The learned potential is poor for open 4f shells, so it melted Y in place of Gd, and only the DFT relaxation tells the two apart. There Gd is trivalent, with its 4f electrons held in the core, so their levels are left out of the gap. Our DFT code has no PAW file of Eu, Gd or Yb with 4f in the core, so VASP calculated these cells. The undoped ones are our DFT code's.", "check_against_measurements": "This method missed its check: for six elements, differences between mean shifts were 0.32 V off, where 0.25 was allowed and predicting no change gives 0.44. That supports a large change's direction, and not its size. The other quantities are unchecked. Measured with Gd alone, in other stacks: about −0.35 V from a cap of unknown dose, though +0.11 V without the gate's silicon overlayer (Caraveo-Frescas et al., Applied Physics Letters, 2012). No measured shift was compared for Nb.", "limits": "There is no silicon channel, gate metal or fixed charge, and the layer was put at the interface by hand. The potentials have no explicit long-range electrostatics. PET-MAD's energies favour large dipoles more than r²SCAN's do, so it probably exaggerates differences between layers. The slab's free faces can set its gap. The melt's height is fixed by an assumed volume for each oxide, which the added thickness mostly repeats.", "note": "This is one small glass. Its step scatters from glass to glass by 0.6 to 1.2 V, depending on the layer, so only the mean of many is a prediction. A state's shares are of its weight inside VASP's PAW spheres, and another division would give other shares.", "zero_of_the_shifts": "The blank only adds HfO₂ to HfO₂, which should shift nothing, yet its vacuum step lies 0.26 ± 0.05 V from that of the stack with no layer, for an unknown cause. So the zero of these shifts is unsure by about that much, and those from the blank were mostly more negative than the measured ones. This layer's mean shift is negative from the blank and positive from the stack with no layer, so the calculation doesn't show which way it moves a threshold.", "threshold_shift_of_all_cells_V": {"mean": -0.213, "standard_error": 0.074, "cells": 127, "mean_from_the_stack_with_no_layer": 0.05}, "r2SCAN": {"vacuum_step_hafnia_less_silica_eV": -1.287, "slab_gap_eV": 2.762, "highest_filled_state_shares": {"Si": 0.0, "O": 0.91, "Hf": 0.09, "Nb": 0.0, "Gd": 0.0}, "lowest_empty_state_shares": {"Si": 0.0, "O": 0.14, "Hf": 0.07, "Nb": 0.77, "Gd": 0.02}, "threshold_shift_V": -0.086, "largest_force_left_eV_per_angstrom": 0.173, "dopants": {"Gd": {"effective_coordination_number": 5.62, "oxygen_bond_angstrom": 2.318, "share_of_its_oxygens_on_Si": 0.45, "share_of_its_oxygens_on_Hf": 0.5}, "Nb": {"effective_coordination_number": 4.87, "oxygen_bond_angstrom": 1.958, "share_of_its_oxygens_on_Si": 0.1, "share_of_its_oxygens_on_Hf": 0.81}}, "Si_O_Si_bridges": 44, "oxygens_on_one_Si": 8, "O_O_bonds": 0}, "structure_from_the_learned_potentials": {"cell_angstrom": [10.5, 10.5, 29.0], "elements": "Si Si Si O Si O Si O O O O Si Si Si Si O O Si O Si Si O O Si O Si O O Si O O Si O Si O Si Si O Si Si Si O O O O O O O O Si O O O O Si O O O O O O O O O O O O O O O O O O Hf Hf O O O O O O O O O Hf O O O O O O O O Hf O O O Hf O Hf O O Hf O Hf Hf Hf O O O Hf O O Hf Hf O O Hf O O Hf Hf O O O Hf Hf O O Hf Hf O Hf O O O O Hf Hf O O Hf O O O O O Nb O O Nb O O O O O O O O Nb Gd Gd O O Nb Gd O Gd", "tags": "101111000111011101011101101001101000010001110000010101001001000001010111211112112111222122212111221211221122222222112222112121111211212112121221111111111111111111111111", "positions_angstrom": [[3.849, 5.398, 10.912], [4.583, 10.281, 6.02], [5.476, 7.758, 10.934], [0.721, 6.999, 12.384], [3.989, 9.718, 12.742], [8.046, 3.914, 10.004], [7.96, 3.932, 8.405], [3.571, 0.845, 5.262], [2.392, 4.998, 7.524], [1.294, 2.159, 11.532], [5.687, 7.14, 9.455], [7.546, 8.803, 12.696], [2.43, 1.911, 5.779], [2.702, 1.436, 11.239], [5.217, 2.789, 10.386], [2.837, 0.829, 9.732], [4.439, 0.126, 7.622], [10.494, 2.991, 11.979], [9.932, 1.533, 7.278], [8.842, 4.985, 10.926], [7.995, 1.19, 11.194], [4.574, 6.664, 11.739], [4.771, 2.489, 8.8], [10.462, 8.396, 11.991], [6.554, 1.962, 10.895], [3.667, 1.329, 8.424], [3.136, 6.126, 9.635], [2.744, 3.464, 5.35], [8.448, 7.494, 6.576], [4.701, 9.158, 11.381], [2.852, 0.3, 12.37], [3.612, 7.319, 6.307], [10.325, 4.283, 11.024], [7.721, 10.218, 5.838], [0.664, 5.128, 5.658], [2.115, 6.365, 8.355], [6.062, 6.389, 8.045], [9.126, 2.085, 11.986], [2.249, 4.91, 5.899], [8.604, 1.15, 8.132], [9.87, 1.815, 5.674], [5.104, 4.413, 10.492], [10.17, 8.505, 10.387], [8.819, 6.322, 10.009], [9.361, 3.34, 5.337], [0.924, 1.578, 5.209], [7.606, 2.42, 7.947], [9.434, 7.773, 7.854], [8.337, 8.736, 5.536], [9.885, 7.31, 9.321], [4.711, 6.505, 7.185], [4.034, 2.326, 11.397], [7.852, 10.403, 7.451], [7.704, 10.367, 12.162], [9.651, 4.77, 6.08], [9.295, 4.494, 7.653], [0.704, 6.455, 9.057], [6.132, 10.405, 5.493], [3.072, 6.178, 5.25], [4.984, 0.066, 13.765], [4.128, 8.732, 5.72], [7.008, 7.414, 7.27], [8.808, 6.131, 5.746], [6.715, 4.896, 8.035], [2.352, 7.602, 7.316], [7.745, 7.988, 16.589], [8.712, 0.802, 5.095], [0.507, 9.723, 12.637], [2.51, 1.845, 7.406], [8.696, 0.846, 9.737], [3.179, 8.66, 13.651], [8.326, 5.243, 12.409], [8.742, 1.707, 23.832], [9.151, 6.859, 19.738], [8.319, 10.192, 19.752], [4.303, 0.474, 17.707], [7.016, 10.473, 18.113], [8.712, 3.458, 21.877], [8.983, 2.52, 15.616], [4.779, 5.144, 20.164], [1.057, 8.693, 23.905], [6.634, 3.503, 18.509], [9.902, 2.004, 20.202], [2.358, 7.654, 17.491], [4.866, 5.196, 22.362], [8.745, 8.7, 23.841], [8.709, 10.447, 21.885], [6.655, 5.191, 16.036], [5.986, 3.449, 22.065], [3.496, 1.7, 23.844], [8.715, 6.958, 21.876], [1.029, 3.141, 17.19], [0.742, 6.952, 22.076], [0.528, 3.33, 19.2], [10.046, 5.063, 15.786], [4.694, 2.014, 20.173], [3.497, 8.691, 23.832], [7.456, 6.949, 23.458], [4.005, 3.355, 17.869], [10.122, 5.204, 22.363], [2.037, 4.652, 19.567], [1.723, 10.23, 16.989], [7.45, 3.453, 23.458], [3.463, 6.929, 21.884], [5.905, 6.872, 19.595], [0.847, 8.952, 18.413], [10.122, 8.699, 22.375], [3.456, 10.452, 21.887], [3.457, 3.44, 21.878], [3.495, 5.187, 23.838], [10.122, 1.701, 22.37], [1.055, 1.702, 23.9], [1.052, 5.201, 23.896], [7.453, 10.451, 23.466], [5.946, 7.32, 15.682], [5.217, 7.154, 17.766], [0.734, 3.451, 22.079], [2.207, 10.447, 23.475], [6.306, 8.697, 23.889], [0.735, 10.448, 22.092], [2.472, 1.57, 17.146], [1.183, 6.231, 16.559], [6.301, 5.2, 23.887], [2.342, 4.908, 15.566], [8.742, 5.208, 23.829], [7.662, 3.658, 16.739], [5.856, 1.63, 18.573], [2.39, 9.358, 19.435], [3.828, 1.851, 15.56], [2.205, 6.943, 23.469], [3.9, 8.896, 18.228], [7.53, 5.611, 19.678], [4.865, 1.701, 22.368], [4.874, 8.541, 20.009], [6.303, 1.706, 23.891], [9.149, 3.616, 18.188], [10.039, 8.74, 20.2], [4.873, 8.695, 22.365], [8.125, 3.515, 19.917], [5.981, 10.45, 22.081], [6.168, 2.271, 16.427], [2.206, 3.447, 23.466], [5.988, 6.945, 22.067], [2.156, 2.09, 19.178], [7.365, 1.554, 20.008], [6.971, 7.991, 11.43], [7.123, 0.17, 15.407], [5.254, 0.451, 15.585], [0.168, 3.688, 13.491], [0.989, 7.339, 15.007], [8.326, 9.717, 16.539], [9.94, 4.979, 20.241], [10.377, 7.058, 18.112], [4.872, 9.129, 16.127], [1.225, 1.584, 15.193], [9.545, 10.109, 18.124], [7.565, 8.238, 19.658], [6.735, 8.276, 14.015], [4.55, 6.189, 14.875], [3.584, 3.638, 19.711], [9.719, 6.078, 13.76], [4.445, 4.16, 15.842], [9.038, 8.124, 12.869], [2.889, 4.878, 12.073], [0.181, 3.133, 15.376], [2.767, 6.471, 13.534], [9.772, 9.642, 15.47], [1.281, 9.804, 14.588]]}, "structure_after_r2SCAN": {"cell_angstrom": [10.5, 10.5, 29.0], "elements": "Si Si Si O Si O Si O O O O Si Si Si Si O O Si O Si Si O O Si O Si O O Si O O Si O Si O Si Si O Si Si Si O O O O O O O O Si O O O O Si O O O O O O O O O O O O O O O O O O Hf Hf O O O O O O O O O Hf O O O O O O O O Hf O O O Hf O Hf O O Hf O Hf Hf Hf O O O Hf O O Hf Hf O O Hf O O Hf Hf O O O Hf Hf O O Hf Hf O Hf O O O O Hf Hf O O Hf O O O O O Nb O O Nb O O O O O O O O Nb Gd Gd O O Nb Gd O Gd", "tags": "101111000111011101011101101001101000010001110000010101001001000001010111211112112111222122212111221211221122222222112222112121111211212112121221111111111111111111111111", "positions_angstrom": [[3.944, 5.468, 10.848], [4.583, 10.281, 6.02], [5.576, 7.837, 10.864], [0.821, 7.067, 12.328], [4.213, 9.806, 12.637], [8.064, 3.966, 10.005], [7.96, 3.932, 8.405], [3.571, 0.845, 5.262], [2.392, 4.998, 7.524], [1.369, 2.202, 11.491], [5.719, 7.166, 9.422], [7.694, 8.913, 12.558], [2.43, 1.911, 5.779], [2.782, 1.494, 11.238], [5.272, 2.844, 10.346], [2.894, 0.823, 9.76], [4.439, 0.126, 7.622], [10.596, 3.104, 11.879], [9.932, 1.533, 7.278], [8.909, 5.033, 10.892], [8.077, 1.308, 11.164], [4.687, 6.735, 11.679], [4.771, 2.489, 8.8], [10.62, 8.472, 11.88], [6.612, 2.039, 10.872], [3.667, 1.329, 8.424], [3.175, 6.188, 9.607], [2.744, 3.464, 5.35], [8.448, 7.494, 6.576], [4.795, 9.252, 11.222], [3.029, 0.401, 12.407], [3.612, 7.319, 6.307], [10.395, 4.332, 10.858], [7.721, 10.218, 5.838], [0.664, 5.128, 5.658], [2.115, 6.365, 8.355], [6.062, 6.389, 8.045], [9.213, 2.21, 11.944], [2.249, 4.91, 5.899], [8.604, 1.15, 8.132], [9.87, 1.815, 5.674], [5.186, 4.473, 10.417], [10.287, 8.553, 10.288], [8.834, 6.387, 10.015], [9.361, 3.34, 5.337], [0.924, 1.578, 5.209], [7.606, 2.42, 7.947], [9.434, 7.773, 7.854], [8.337, 8.736, 5.536], [9.921, 7.327, 9.299], [4.711, 6.505, 7.185], [4.097, 2.412, 11.376], [7.852, 10.403, 7.451], [7.812, 10.484, 12.102], [9.651, 4.77, 6.08], [9.295, 4.494, 7.653], [0.702, 6.416, 9.042], [6.132, 10.405, 5.493], [3.072, 6.178, 5.25], [5.302, 0.129, 13.551], [4.128, 8.732, 5.72], [7.008, 7.414, 7.27], [8.808, 6.131, 5.746], [6.715, 4.896, 8.035], [2.352, 7.602, 7.316], [8.16, 8.007, 16.265], [8.712, 0.802, 5.095], [0.74, 9.798, 12.444], [2.51, 1.845, 7.406], [8.754, 0.894, 9.726], [3.461, 8.725, 13.554], [8.477, 5.292, 12.405], [9.208, 1.858, 23.531], [9.574, 7.009, 19.486], [8.748, 10.348, 19.475], [4.727, 0.604, 17.488], [7.416, 10.593, 17.847], [9.178, 3.608, 21.576], [9.425, 2.598, 15.45], [5.248, 5.306, 19.899], [1.524, 8.844, 23.604], [7.089, 3.663, 18.209], [10.364, 2.114, 19.95], [2.753, 7.764, 17.298], [5.332, 5.346, 22.06], [9.212, 8.85, 23.54], [9.175, 10.597, 21.584], [7.102, 5.313, 15.701], [6.452, 3.599, 21.764], [3.962, 1.85, 23.543], [9.181, 7.108, 21.575], [1.448, 3.172, 17.041], [1.208, 7.102, 21.775], [0.959, 3.469, 18.99], [10.302, 5.164, 15.766], [5.187, 2.161, 19.897], [3.964, 8.841, 23.531], [7.922, 7.099, 23.157], [4.466, 3.43, 17.584], [10.588, 5.354, 22.062], [2.477, 4.848, 19.163], [2.117, 10.387, 16.78], [7.917, 3.604, 23.157], [3.929, 7.08, 21.583], [6.358, 7.022, 19.365], [1.274, 9.086, 18.178], [10.588, 8.849, 22.074], [3.923, 10.603, 21.586], [3.924, 3.59, 21.577], [3.962, 5.337, 23.537], [10.589, 1.852, 22.069], [1.521, 1.852, 23.599], [1.519, 5.352, 23.595], [7.92, 10.601, 23.165], [6.26, 7.359, 15.521], [5.628, 7.254, 17.559], [1.2, 3.602, 21.778], [2.673, 10.597, 23.174], [6.773, 8.847, 23.588], [1.202, 10.599, 21.791], [2.909, 1.688, 16.971], [1.533, 6.305, 16.457], [6.767, 5.35, 23.586], [2.576, 4.91, 15.385], [9.209, 5.358, 23.527], [8.156, 3.82, 16.473], [6.301, 1.796, 18.282], [2.818, 9.521, 19.183], [4.19, 1.92, 15.331], [2.672, 7.093, 23.167], [4.312, 9.004, 18.012], [7.975, 5.755, 19.408], [5.332, 1.851, 22.066], [5.32, 8.683, 19.761], [6.77, 1.856, 23.59], [9.594, 3.726, 17.968], [10.483, 8.881, 19.933], [5.34, 8.845, 22.064], [8.542, 3.666, 19.642], [6.447, 10.6, 21.78], [6.601, 2.41, 16.142], [2.672, 3.598, 23.165], [6.454, 7.096, 21.766], [2.62, 2.251, 19.019], [7.825, 1.711, 19.691], [7.082, 8.124, 11.294], [7.517, 0.252, 15.11], [5.643, 0.537, 15.389], [0.372, 3.871, 13.325], [1.274, 7.396, 14.931], [8.698, 9.788, 16.285], [10.402, 5.14, 19.96], [10.763, 7.216, 17.873], [5.233, 9.21, 15.96], [1.656, 1.737, 14.943], [9.956, 10.222, 17.863], [8.008, 8.384, 19.378], [6.903, 8.33, 13.851], [4.818, 6.276, 14.765], [4.015, 3.786, 19.442], [9.801, 6.265, 13.79], [4.882, 4.173, 15.518], [9.187, 8.272, 12.742], [3.019, 4.913, 12.014], [0.632, 3.288, 15.184], [2.945, 6.526, 13.476], [10.15, 9.765, 15.206], [1.66, 9.979, 14.369]]}, "run_times": ["melt and quench of 2 cells with the learned potential PET-MAD, 64 runs (168 atoms): 2,176 to 6,065 s each on 4 vCPUs (AMD EPYC, Intel Xeon).", "r²SCAN relaxation in VASP, 128 runs (168 atoms): 936 to 8,833 s each on 16 vCPUs (AMD EPYC, Intel Xeon).", "HSE06 single point in VASP, 4 runs (168 atoms): 1,689 to 2,091 s each on 16 vCPUs (AMD EPYC)."]}